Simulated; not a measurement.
{"formula": "Ag3BS4", "space_group": "Pmn2_1", "property": "orbital make-up of the electronic states", "method": {"name": "r²SCAN, with Löwdin's projections of the states", "program": "our DFT code", "known_error": "In our tests on 61 crystals, our DFT code and VASP agreed within 0.05 eV on a centre and 1 point on a share nine times in ten, but another choice of orbitals often changes a share by 10 to 60% of itself, and typically moves a centre by 0.1 eV, or by 0.3 for an early metal's d and 0.7 for a metal's p."}, "notes": ["Our DFT code projects the states on free atoms' orbitals, made orthogonal by Löwdin's method, and our own script averages over energy, so counts and shares are approximate.", "A shell's centre is the mean energy of the middle 80% of its filled states, over all its element's atoms, and its marks are the means around their 10% and 90% points. Its count includes its share of the bonds, so a formally empty shell has one too.", "Energies are from the Fermi level, and states are counted down to −12 eV, or −17 for B 2p and S 3p. A shell may have gaps between its marks, so its centre is a mean and needn't be a level. Weight in a distant band can pull a mark far out, and the centre too.", "Densities of states are of both spins, and are converged to about 5%, except beside narrow peaks and in dips. Those at the Fermi level are averaged over about 0.1 eV, so beside a steep edge they take in its tail.", "The rest of the states lies in shells that aren't named, such as most elements' outer s, or in no orbital, as between the atoms. Most metals' empty p shells aren't projected on, so their neighbours' counts and shares take in part of that weight."], "structure": {"cell": {"a": 7.259, "b": 6.375, "c": 6.624}, "sites": [["Ag", "2a", 0, 0.0987, 0], ["Ag", "4b", 0.2292, 0.6881, 0.0064], ["B", "2a", 0, 0.8204, 0.4665], ["S", "2a", 0, 0.1046, 0.3738], ["S", "2a", 0, 0.8059, 0.7534], ["S", "4b", 0.2214, 0.684, 0.3771]], "relaxed_in": "r²SCAN", "starting_structure": "a calculated one from the Alexandria database"}, "values": {"filled_shells": {"Ag 4d": {"electrons_per_atom": 9.7, "centre_eV": -3.78, "lower_mark_eV": -5.0, "upper_mark_eV": -1.9}, "B 2p": {"electrons_per_atom": 2.3, "centre_eV": null, "lower_mark_eV": null, "upper_mark_eV": -2.5}, "S 3p": {"electrons_per_atom": 4.6, "centre_eV": -3.16, "lower_mark_eV": -6.2, "upper_mark_eV": -0.5}}, "states_at_the_fermi_level_per_eV_per_atom": 0.69, "mean_states_per_eV_per_atom_in_ranges_from_the_fermi_level": {"−1.5 to 0 eV": 0.69, "−0.3 to 0 eV": 0.72, "0 to 0.3 eV": 0.59, "0 to 1.5 eV": 0.17}, "shares_at_the_fermi_level_percent": {"S 3p": 72, "Ag 4d": 23, "B 2p": 1, "the rest": 4}, "states_at_the_fermi_level_per_eV_per_atom_of_its_element": {"Ag 4d": 0.43, "B 2p": 0.034, "S 3p": 1.0}}, "ground_state": {"method": "r²SCAN", "program": "our DFT code", "energy_above_hull_meV_per_atom": 96, "magnetic_order": "none"}, "notes_on_the_results": {"notes": ["Part of B 2p lies far down, among the s bands, which pull its lower mark down to −13.2 eV, and can pull its centre too, which comes out at −7.42 eV, so neither is given as a value.", "Within 1.5 eV of the Fermi level the density of states, per eV and atom and averaged over about 0.1 eV, is highest (0.81) at −0.95 eV. It stays above half of that from −1.83 to +0.33 eV, which reaches beyond those 1.5 eV. Within 1.5 eV of the Fermi level it is lowest (0.000) at the upper end of that range."]}, "run_times": {"this_property": ["Our DFT code, r²SCAN single point with density of states (16 atoms, 180 k-points, 990-point k-mesh for the density of states): 65 s on 16 vCPUs (AMD EPYC)."]}}